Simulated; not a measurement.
{"formula": "BiB3O6", "space_group": "C2", "property": "the electronic and static permittivities, Born charges and optical vibrations at Γ", "method": {"name": "the dielectric response, starting from the crystal as relaxed in PBE0", "program": "our DFT code", "run_in": "PBE0", "as_run": ["Our DFT code calculated the response to a field and the vibrations at Γ by perturbation theory in PBE0, for the relaxed crystal. The force constants come from a coarser k-mesh than usual, and are corrected by the change that r²SCAN shows between the two."], "by_quantity": ["birefringence: PBE0, of the electrons alone, at long wavelengths; in size", "refractive index: PBE0, of the electrons alone, at long wavelengths"], "in_general": "Perturbation theory gives the electronic permittivity and, except in most magnets, the Born charges. Where it can't take the ground state's functional, another stands in. Harmonic vibrations give the ions' part. Against measurements, r²SCAN's electronic permittivity was typically 5% off (HSE06's 2%), at worst 31% high or 66% low, and the top frequency 3%. Across 120 crystals, r²SCAN's static permittivity was typically 4% off below 20, and 21% above. Our DFT code gives the electrons' response and force constants. A repeat uses VASP. Our own scripts take slopes where runs give only forces or Berry phases, impose symmetry and sum rules, find the modes, and apply Gonze and Lee's formulas."}, "notes": ["Our DFT code calculated the response to a field and the vibrations at Γ by perturbation theory in PBE0, for the relaxed crystal. The force constants come from a coarser k-mesh than usual, and are corrected by the change that r²SCAN shows between the two."], "structure": {"cell": {"a": 6.92, "b": 5.371, "c": 6.595, "beta": 105.33}, "sites": [["Bi", "2a", 0, 0, 0], ["B", "2b", 0, 0.7529, 0.5], ["B", "4c", 0.2499, 0.5866, 0.3058], ["O", "4c", 0.0939, 0.9169, 0.6822], ["O", "4c", 0.1529, 0.5963, 0.4558], ["O", "4c", 0.211, 0.7192, 0.1228]], "relaxed_in": "PBE0", "starting_structure": "a measured one from the Crystallography Open Database"}, "values": {"electronic_permittivity": 3.08, "static_permittivity": 7.9, "refractive_index": 1.754, "birefringence": 0.155, "lowest_optical_vibration_at_Γ_in_cm⁻¹": 125, "highest_vibration_at_Γ_without_the_longitudinal_shift_in_cm⁻¹": 1500, "highest_vibration_at_Γ_with_the_longitudinal_shift_in_cm⁻¹": 1553}, "notes_on_the_results": {"notes": ["Electronic permittivity ε∞, with the ions held: 2.88 along b, and from 2.92 to 3.43 in the plane of a and c, with a mean of 3.08. Well below the gap and above the vibrations, the mean gives a refractive index of 1.754, and the birefringence is 0.155.", "Born charges in e, as means over directions: Bi +4.08 (principal values +3.51, +3.63 and +5.11), B1 +2.82 (principal values +2.59, +2.72 and +3.15), B2 +2.22 (principal values +0.84, +2.76 and +3.06), O1 −2.01 (principal values −2.87, −2.36 and −0.81), O2 −1.73 (principal values −3.02, −1.31 and −0.86), O3 −1.93 (principal values −3.30, −1.82 and −0.67).", "Static permittivity, with the ions free and the cell held: 5.28 along b, and from 6.41 to 12.0 in the plane of a and c, with a mean of 7.89. Of the 4.81 that the ions add to the mean, 1.39 comes from the vibration at 168 cm⁻¹ (kinetic energy 56% O, 33% Bi and 11% B) and 1.29 from that at 136 cm⁻¹ (47% O, 36% Bi and 18% B). The lowest vibration that adds 0.1 or more is at 125 cm⁻¹ (91% O), and adds 0.15. The polar vibrations' mean frequency, weighted by what each adds and taken over inverse squares, is 185 cm⁻¹.", "Optical vibrations at Γ, without the longitudinal shift, run from 125 to 1500 cm⁻¹, and number 27. The lowest one's kinetic energy is 91% O, and the highest one's 68% B and 32% O. With the field that a long polar wave brings, the highest frequency in any direction is 1553 cm⁻¹."]}, "run_times": {"this_calculation": ["Our DFT code, PBE0 DFPT Γ-point phonons with their ground state (10 atoms, 48 k-points): 10 min on 16 vCPUs (AMD EPYC).", "Our DFT code, r²SCAN DFPT Γ-point phonons with their ground state, 2 runs (10 atoms): 47 s (48 k-points) and 86 s (96 k-points) on 16 vCPUs (AMD EPYC).", "Our DFT code, PBE0 single point (10 atoms, 30 k-points): 16 s on 16 vCPUs (AMD EPYC).", "Our DFT code, PBE0 DFPT permittivity and Born charges with their ground state, 2 runs (10 atoms): 2.5 min (30 k-points) and 8.7 min (108 k-points) on 16 vCPUs.", "Together these used 6.4 vCPU-hours."]}}